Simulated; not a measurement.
{"film": "amorphous In–Ga–Zn oxide (In:Ga:Zn = 5:1:3)", "defect": "one H in an oxygen vacancy", "series": "Single H atoms in oxygen vacancies in amorphous In–Ga–Zn oxide (In:Ga:Zn = 5:1:3), from site to site", "method": "Plane-wave PAW DFT in our DFT code, at the one k-point (¼, ¼, ¼) and at the film's own fixed lattice. r²SCAN found the structures, with the middle of a smooth cutoff at 330 eV in the searches and then at 540 eV. HSE06, DD-PBE0 and HISS are single points at those structures, at 510 eV. DD-PBE0 has 1/ε∞ = 0.255 of exact exchange, by the film's calculated ε∞, and HISS is a double range-separated hybrid. An even number of electrons was relaxed without spin, and then tested for a lower magnetic state in r²SCAN, but in the hybrids only at saddles with a narrow gap. \"HSE06, relaxed\" is no single point, but has each structure converged again in HSE06. At each charge DFT relaxed starting structures about the site, and for a full shell that stayed there a learned potential proposed more. The lowest form at the site was taken, which needn't be the lowest in the cell. Where hops were searched, it then settled, step by step, into any lower minimum that it reaches with its electrons kept, either over less than 0.2 eV or, if that minimum is no hop away, by a way no higher than its lowest hop. Values are for the settled form unless they say otherwise. Only forms with the H on metal were searched, and a hydroxyl beside trapped electrons may lie lower. Further electrons count as the defect's if a metal within 4.2 Å of the H has a good share of them, so their trap may be a new bond beside it. Some starts at −1 moved metals or an O by 1 to 3 Å to make room for one, and how fast such a form arises is unknown. The learned potential followed up only the first round of those starts, and only where that gave a new or lower form. A formation energy has the Fermi level at the conduction edge, counts O from ½O₂ and H from ½H₂ at rest, and has Kumagai and Oba's correction for a charge's images. A level (q/q′) is the Fermi level at which those charges tie. Levels are counted from the same method's conduction edge in the perfect cell, with its atoms at rest, so a negative one is in the gap and a positive one in the band. That edge is at Γ, from a 2×2×2 mesh. Electrons that spread over more than a quarter of the atoms are the band's, and give no value. Atoms' shares and charges, lengths and harmonic wavenumbers are r²SCAN's. A free energy adds the ideal gas and three modes for each atom that comes or goes, and no other change in the film's vibrations or edges. To see whether the glass itself had relaxed, each full shell's form was undone, with any missing O put back in the best of up to 25 holes. A form one hop away wasn't, and may include such a gain. It's the end of one of the lowest few hops, and others may end lower. In, Ga and Zn count as bonded to O within 2.65, 2.35 and 2.5 Å, and to H within 2.45, 2.2 and 2.25. A bond to O is broken or made if it passes that by 0.15 Å on both sides. Coordinates are in Å from the O, the vacant site, the H or the middle of two H.", "film's_making": "The film is modelled by 6 cubic, periodic and stoichiometric cells of 168 atoms, with no surface and no hydrogen of their own. A learned potential cooled each from a melt, at 10 K/ps from 1,900 to 700 K, at no pressure. 2 more of this film's cells were dropped for beginning to crystallise. r²SCAN relaxed the cells to zero pressure, though a cube keeps a shear stress of about 1 GPa, and aged them: it put a vacancy (neutral, and +2) or a proton at each O, or a hydride beside each metal atom, relaxed, undid that and relaxed again, and kept any form that was over 0.04 eV lower with no O–O or metal–metal bond. A wider search can still find lower ones. A sputtered or ALD film isn't made so, and its structure may differ.", "known_errors": "At 34 sites r²SCAN's search was repeated with twice the effort and another seed. Of their 60 forms, 49 kept their energy within 0.05 eV. Seven came out lower, by up to 0.4 eV (about 30% of r²SCAN's gap), and four higher, by up to 0.75. Forms in five compositions were relaxed again in cells eight times as large, in r²SCAN at the lower cutoff and with no new search. Some bare vacancies then gave their electrons to the band, and fell by 0.4 to 1.5 eV (30% of r²SCAN's gap or more), so the small cell can hold forms that a film wouldn't. They were all three neutral ones whose filled level lay within 0.3 eV of the conduction edge, three of 13 from there to 0.7, and seven of nine at +1 within 0.6, but none of 13 deeper forms. With electrons kept at the defect, 39 levels moved by 0.05 eV (root mean square; 4% of that gap), and 81 formation energies by 0.06, but 20 others, in which more than five atoms move over 0.5 Å, by 0.18 (15%). At the same structures, 16 r²SCAN levels differed in VASP by 0.04 eV, and 40 formation energies by 0.07 (root mean squares; 3 and 5% of the gap). From each method's conduction edge, 29 levels lay on average 0.57 eV higher in r²SCAN than in the RPA with G₀W₀'s edge, and 0.40 higher in HSE06 (19 and 14% of G₀W₀'s gap). DD-PBE0's and HISS's differed from the RPA's by 2 and 5% of it (root mean squares), though their gaps are 17% wider. Those tests were made before starts that rearrange the film were added at −1. With about twice the starts, that form's energy then stayed within 0.05 eV at 11 of 16 sites, fell at two, by up to 0.7 eV (about half of r²SCAN's gap), and rose at three, by up to 0.5. In cells eight times as large, 20 forms with two electrons trapped beside one H were relaxed again too. Five of the nine whose filled level lay over r²SCAN's conduction edge or within 0.3 eV of it gave them to the band, but none of 11 deeper ones. With their electrons kept, their levels moved by 0.05 eV (root mean square; 3% of r²SCAN's gap). ", "lab_check": "We found no measured thermodynamic level or formation energy of this defect in an amorphous film, so those and their trends with composition are unchecked. In crystalline ZnO, r²SCAN makes H on an O site a shallow donor, as is observed. Five of hydrogen's harmonic wavenumbers in crystalline ZnO and In₂O₃ were 5.3% from measured ones in r²SCAN (root mean square, with the stretches' anharmonicity taken out), which just misses our bar of 5%. This defect's two were 8% low and 5% high. HSE06's gap of amorphous InGaZnO₄ is 21% under measured ones, and DD-PBE0's and HISS's are 8 to 9% over.", "cell": {"atoms": "In40 Ga8 Zn24 O96", "side_Å": 12.89, "film's_density_g/cm³": 6.31}, "site": "cell 1, site 163 (In2Zn), an O that was chosen at random, apart from its cell's others", "that_O_in_the_perfect_film": {"its_metals_(and_how_many_O_each_has)": "Zn at 1.99 Å (5 O), In at 2.05 Å (5 O), In at 2.09 Å (6 O)", "Bader_charge_e": -1.27, "electron's_potential_energy_over_the_mean_at_O_eV": 0.61, "atoms_within_3.5_Å_xyz": "O 0.00 0.00 0.00; Zn 0.83 1.71 0.61; In 1.13 -1.69 -0.22; In -1.11 0.92 -1.52; O -1.21 1.10 2.32; O -0.37 2.77 -0.66; O 1.60 -1.60 1.78; O 2.65 1.29 -0.28; In 0.42 -0.18 3.04; O 1.71 -1.28 -2.23; O -2.06 -0.97 -2.09; Zn -1.55 -2.59 1.14; O -0.61 -3.15 -0.44; O -3.01 1.28 -0.38; O 1.92 1.27 2.37; O 0.40 1.31 -3.04; O -1.14 -1.63 2.85"}, "cell's_gap_eV": {"r²SCAN": 1.08, "HSE06": 2.11, "DD-PBE0": 2.85, "HISS": 3.04, "HSE06, relaxed": 2.16}, "calculated_static_permittivity_in_the_correction": 14.3, "charges": [{"charge": "+1", "starting_structures": "28", "hydrogen_is": "H on metal", "hydrogen": [{"nearest_O_Å": 2.801, "its_metals": "In at 1.89 Å (4 O), In at 2.06 Å (5 O)", "Bader_charge_e": -0.46}], "from_the_chosen_site_Å": 0.26, "film's_change": {"furthest_move": "O by 0.69 Å", "move_over_0.5_Å": "1 O", "bonds_broken": "1 In–O and 1 Zn–O", "bonds_made": "2 In–O and 1 Zn–O"}, "H's_wavenumbers_cm⁻¹": [1336, 747, 626], "of_which_the_images'_correction_in_r²SCAN_eV": 0.08, "to_add_for_a_free_energy_eV": {"for its H, against 0.05 bar of H₂": {"100 °C": 0.28, "250 °C": 0.4}, "note": "Those two gases can't be in equilibrium together. In H₂, water sets a far lower potential for O, which wasn't calculated."}}, {"charge": "0", "starting_structures": "6, of which 4 gave electrons to the conduction band", "hydrogen_is": "H on metal", "hydrogen": [{"nearest_O_Å": 2.616, "its_metals": "In at 1.87 Å (5 O), Zn at 1.93 Å (4 O)", "Bader_charge_e": -0.44}], "trapped_electrons": {"of_the_highest_filled_level": "In with 4 O has 36% (and gains 0.60 e)"}, "from_the_chosen_site_Å": 0.22, "film's_change": {"furthest_move": "O by 2.67 Å", "move_over_0.5_Å": "3 O, 1 Ga, 2 In and 2 Zn", "bonds_broken": "5 In–O, 1 Ga–O and 2 Zn–O", "bonds_made": "4 In–O, 1 Ga–O and 5 Zn–O"}, "trapped_electrons'_Kohn–Sham_level_eV": {"r²SCAN": -0.45, "HSE06": -1.04, "DD-PBE0": -1.74, "HISS": -1.67, "HSE06, relaxed": -1.0}}, {"charge": "−1", "starting_structures": "99, of which 81 gave electrons to the conduction band, 3 went to another place or bonding, 1 were passed over, as undoing such a form left the glass itself lower and 1 trapped their charge elsewhere in the film", "hydrogen_is": "H on metal", "hydrogen": [{"nearest_O_Å": 2.678, "its_metals": "Zn at 1.77 Å (4 O), In at 1.92 Å (5 O)", "Bader_charge_e": -0.45}], "trapped_electrons": {"in_a_bond_whose_level_is_mixed_with_r²SCAN's_highest_valence_state,_or_lies_under_it": "In with 3 O (and gains 0.90 e), Ga with 3 O (and gains 0.35 e)", "closest_of_those_metals": "In–Ga at 2.70 Å, against 3.62 in the perfect film"}, "from_the_chosen_site_Å": 0.29, "film's_change": {"furthest_move": "O by 3.31 Å", "move_over_0.5_Å": "2 O, 2 In and 2 Zn", "bonds_broken": "4 In–O, 1 Ga–O and 3 Zn–O", "bonds_made": "3 In–O and 5 Zn–O"}, "atoms_within_3.5_Å_xyz": "H 0.00 0.00 0.00; Zn 0.83 1.43 0.63; In -1.16 0.69 -1.37; O -0.31 2.60 -0.58; O -1.19 0.89 2.40; O 2.66 1.11 -0.14; O 1.76 -1.45 -2.05; O -2.85 1.13 -0.15; O 0.34 1.08 -2.91; O -2.15 -1.16 -1.98; O 1.84 0.95 2.42; In 0.31 -0.32 3.29; Zn -1.52 -2.86 1.19", "H's_wavenumbers_cm⁻¹": [1165, 1104, 649], "trapped_electrons'_Kohn–Sham_level_eV": {"HSE06": -1.55, "DD-PBE0": -2.26, "HISS": -2.21, "HSE06, relaxed": -1.57}, "of_which_the_images'_correction_in_r²SCAN_eV": 0.1, "to_add_for_a_free_energy_eV": {"note": "Those two gases can't be in equilibrium together. In H₂, water sets a far lower potential for O, which wasn't calculated."}}], "stable_charge_at_the_conduction_edge,_before_any_hop": {"r²SCAN": "+1", "HSE06": "+1", "DD-PBE0": "+1", "HISS": "+1", "HSE06, relaxed": "+1"}, "those_methods_agree_on_it": true, "formation_energy_of_this_site's_vacancy_with_no_H,_before_any_settling_elsewhere,_by_charge_eV": {"+2": {"r²SCAN": 2.54, "HSE06": 2.79, "DD-PBE0": 3.46, "HISS": 4.04, "HSE06, relaxed": 2.85}, "0": {"r²SCAN": 2.99, "HSE06": 2.75, "DD-PBE0": 2.78, "HISS": 3.2, "HSE06, relaxed": 2.77}}, "energy_of_filling_it_from_H₂,_for_each_H,_with_electrons_at_the_conduction_edge_eV": {"from charge 0 to +1": {"r²SCAN": -0.54, "HSE06": -0.21, "DD-PBE0": 0.1, "HISS": 0.07, "HSE06, relaxed": -0.19}, "from charge +2 to +1": {"r²SCAN": -0.08, "HSE06": -0.25, "DD-PBE0": -0.58, "HISS": -0.77, "HSE06, relaxed": -0.27}}, "notes": ["At charge 0, in r²SCAN, the highest filled level lies over the conduction edge or within 0.6 eV of it, so in a larger cell the band may take its electrons.", "At charge −1, the film doesn't go back once the defect is undone, but in r²SCAN stays 0.42 eV over where it began."], "note_on_the_runs": "A run of rough relaxations has up to four, with the time of all and the steps of the longest.", "run_times": ["rough r²SCAN relaxations of a search, in our DFT code, 14 runs (168 atoms): 55 to 473 s each on 8 vCPUs (AMD EPYC, Intel Xeon).", "relaxations with a learned potential, and not DFT (168 atoms): 7 s on one shared H100.", "rough r²SCAN relaxations of a search, in our DFT code, 51 runs (168 atoms): 140 to 2,699 s each on 4 vCPUs (AMD EPYC, AMD EPYC 9755, Intel Xeon).", "r²SCAN relaxation and single point, in our DFT code, 5 runs (168 atoms): 235 to 629 s each on 8 vCPUs (AMD EPYC, AMD EPYC 9755).", "single points in HSE06, DD-PBE0, HISS, with the search for lower states, in our DFT code, 2 runs (168 atoms): 40 to 58 s each on one H200.", "HSE06 relaxation and single point, in our DFT code, 2 runs (168 atoms): 23 to 27 s each on one H200.", "r²SCAN force constants by finite differences, in our DFT code, 3 runs (168 atoms): 208 to 267 s each on 8 vCPUs (AMD EPYC, AMD EPYC 9755).", "single points in HSE06, DD-PBE0, HISS, with the search for lower states, in our DFT code, 2 runs (168 atoms): 39 to 88 s each on one H100.", "HSE06 relaxation and single point, in our DFT code, 2 runs (168 atoms): 24 to 46 s each on one H100.", "the molecule O₂ in each method, in our DFT code (2 atoms): 43 s on one H200.", "the molecule H₂ in each method, in our DFT code (2 atoms): 44 s on one H200.", "r²SCAN relaxation and single point, in our DFT code (168 atoms): 18 s on one H200.", "single points in r²SCAN, HSE06, DD-PBE0, HISS, with the search for lower states, in our DFT code (168 atoms): 125 s on one H100.", "single points in HSE06, with the search for lower states, in our DFT code (168 atoms): 44 s on one H200."]}